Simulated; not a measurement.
{"formula": "Na3CrPu2Te6", "space_group": "C2/m", "property": "band gap", "method": {"name": "HSE06, without phonons or spin–orbit coupling", "program": "dft", "known_error": "We have no test on such magnets, and in our tests on four magnetic dioxides of actinides HSE06 missed the measured gap by 0.3 eV on average."}, "notes": ["The least direct gap is taken within one spin.", "Spin–orbit coupling, which is left out, splits the 5f bands of plutonium, and may change this gap markedly.", "HSE06's band edges were sought on its k-mesh, at points where the ground state's bands lie at or near their edges, and where its own levels pointed to a narrower gap. So a place that symmetry doesn't fix is usually taken from those bands, and is only rough.", "HSE06 can open a false gap in a magnetic chalcogenide, pnictide or intermetallic compound of V, Cr, Fe, Co or Ni that is really a metal, or make a real gap far too wide: in one of our tests three times the measured one.", "HSE06 with spin–orbit coupling isn't set up here for magnets.", "Coordinates of k are in the reciprocal axes of the conventional cell.", "The remaining notes are on the crystal's structure and ground state.", "A partly filled 5f shell has several states in r²SCAN, and a calculation can end in one that is up to 0.1 eV per atom above the lowest, with another gap and another ranking of the magnetic orders. In our tests, r²SCAN's volumes for metals with moments on plutonium ran from 6% too small to 10% too large.", "The ground state's moments on plutonium are the spins alone, without the orbital moments that spin–orbit coupling brings. The real moments on plutonium, and their order, may be quite different, and in many such metals they vanish.", "r²SCAN+rVV10 can choose the wrong magnetic order, or give one to a crystal that really has none."], "caution": "The crystal's structure or ground state is in some doubt; see the notes after the results.", "structure": {"cell": {"a": 7.519, "b": 13.228, "c": 7.763, "beta": 109.35}, "sites": [["Na", "2a", 0, 0, 0], ["Na", "4g", 0, 0.3252, 0], ["Cr", "2d", 0, 0.5, 0.5], ["Pu", "4h", 0, 0.1647, 0.5], ["Te", "4i", 0.2721, 0, 0.7299], ["Te", "8j", 0.2274, 0.3475, 0.7263]], "relaxed_in": "r²SCAN+rVV10", "starting_structure": "a calculated one from the Alexandria database"}, "values": {"band_gap_eV": 0.87, "gap_type": "indirect", "valence_top_at": "Γ", "conduction_bottom_at": "near k = (0.43, 0, −0.27)", "least_direct_gap_eV": 1.14, "least_direct_gap_at": "Γ", "band_gap_with_spin_orbit_eV": null}, "ground_state": {"method": "r²SCAN+rVV10", "program": "dft", "energy_above_hull_meV_per_atom": 41, "band_gap_eV": 0.05, "band_gap_with_spin_orbit_eV": 0.0, "magnetic_order": "ferromagnetic", "kind_of_order_is_decided_in_this_method": false}, "notes_on_the_results": {"notes": ["Both edges belong to the majority spin.", "HSE06 was started in more than one way, since it can stay in whichever state of an open shell it begins with.", "The run that is given began from a filling of the orbitals that a search in PBEsol+U had found, with a U on the d or f orbitals in its semilocal first stage alone.", "It ends 0.5 meV per atom below the state that HSE06 reaches from r²SCAN+rVV10's moments alone, on the same structure.", "Its run allowed the orbitals less symmetry than the structure, which wasn't relaxed in that state.", "If they have broken that symmetry, a distortion would probably widen the gap, and an edge may lie at only some of the k-points that the structure makes equivalent.", "Another state of the electrons lies only 0.5 meV per atom above this one in HSE06, and has a gap of about 0.7 eV, so the result hangs on a very small difference in energy.", "The remaining notes are on the crystal's structure and ground state.", "The magnetic order is undecided, since the lowest states are too close to rank with confidence.", "Calculated moments can open a gap as narrow as this crystal's in one that is really a metal, as r²SCAN's do in TaSe₂, though a real gap may also be wider."]}, "run_times": {"this_property": ["HSE06 single point with band energies, 2 runs (12 atoms, 3×3×3 k-mesh, bands at 6 k-points, spin-polarised): 10 to 21 min each on 16 vCPUs (Intel Xeon).", "PBEsol+U single point, 6 runs (12 atoms, 8 k-points, spin-polarised): 22 to 52 s each on 4 vCPUs (Intel Xeon), summing to 3.6 min.", "PBEsol+U search for the lowest filling of the orbitals (12 atoms, 8 k-points, spin-polarised, light settings): 9.1 min on 4 vCPUs (Intel Xeon).", "Together these used 9.3 vCPU-hours."]}}